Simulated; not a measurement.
{"subject": "A step of wet etching: the Ge–H bond of Ge(SiH₃)₃–H, attacked in water by NH₂O⁻, with 3 further water molecules", "context": "The cluster is a free molecule that stands for one site of SiGe, with no lattice to hold it. The etchant is met in alkalis with hydroxylamine. Clusters and etchants are crossed systematically, so this needn't be a workable etch, and one step's rate isn't a film's etch rate.", "cluster_smiles": "[SiH3][Ge:1]([SiH3])([SiH3])[H:2]", "etchant_smiles": "[O-:3]N", "numbered_atoms": "1 is the centre, 2 leaves it, and 3 or an atom like it attacks. Protons on N, O, S and halogens are free to move, so the names are of the starting forms.", "total_charge": -1, "method": {"search": "A learned potential (OrbMol-v2), with a correction for the solvent that we fitted to DFT, searched at random for the complexes, intermediates and saddles, with protons passing directly or by way of the other molecules. It kept only paths on which the named etchant breaks the named bond, though a water may bind the centre too, and which leave the cluster's other bonds whole. So an attack by another of the molecules, on another bond or on a capping group may be faster. Most of that search ran on a quicker network that we taught to copy the potential, which then refined the lowest. All structures are closed shells, so no path by way of radicals, or of the solid's own electrons and holes, was searched.", "structures_and_vibrations": "B3LYP-D4 in PySCF, in a C-PCM continuum of water with SMD's radii (but at least 2 Å for metals), then converged the lowest candidates, followed each saddle downhill to both its ends by relaxations in short steps, and gave the vibrations, by differences of its forces. Its basis is def2-SVP on H to F, and def2-TZVP on heavier atoms without the main groups' f functions, with diffuse functions on N, chalcogens and halogens. Every structure, vibration and energy here is from DFT or beyond. ", "energies": "Final energies are single points by PySCF, in the def2-TZVPD basis with density fitting, in SMD's continuum of water at 25 °C, with SMD18's radii for Br and I and at least 2 Å for each metal. Elements past Kr have def2's scalar-relativistic core potentials, and there is no other relativity, no spin–orbit coupling and no counterpoise correction. The second continuum is C-PCM, with 1.2 times the van der Waals radii (1.32 Å for H, and at least 2.4 Å for metals) and no surface tensions. The values in a vacuum are on the same structures. There most ions with two or more negative charges don't bind their last electrons, which only the basis holds in. CCSD(T) is a composite estimate of its basis limit in a vacuum, with ωB97M-V's solvation energy added: Hartree–Fock in quadruple zeta, MP2's correlation extrapolated from triple and quadruple zeta (both by PySCF), and Psi4's DLPNO-CCSD(T) less its local MP2 in triple zeta, with its normal cut-offs, but for a tight one on pairs and looser ones on triples. The bases are jun-cc-pV(n+d)Z for H, B to F and Al to Cl, cc-pwCVnZ for the d block, and aug-cc-pwCVnZ less its highest diffuse shell for the heavier p block, with core potentials from Cu on. The d block's outer cores and the heavier p block's d shells are correlated, and other cores are frozen. On 14 small reactions of ours, the local approximation was 0.014 eV (0.6% of their mean size) from canonical CCSD(T) on average, and at most 0.04 eV (3%), and bound every complex a little too weakly.", "charges_and_bond_orders": "Charges, Wiberg's bond orders (both in intrinsic atomic orbitals) and frontier levels are ωB97M-V's in SMD. Atoms are numbered by their lines in that point's own structure, and angles are in degrees.", "free_energies": "A free energy adds to each method's energy the zero-point and thermal terms of a rigid rotor and harmonic oscillator, with Grimme's free-rotor entropy for soft modes, at 1 mol/L. Each state is the lowest arrangement that was found for it, with no symmetry number or entropy of conformers, so values are for one bond. Changes of conformer and of hydrogen bonds, the moves of protons away from an intermediate's centre or within the reactants' and products' complexes, and a metal's uptake of water are all taken to be fast.", "barriers_and_rates": "The barrier is the largest rise in free energy along the path, from the separate reactants, their complex, or any intermediate that is reached before that rise's top. B3LYP-D4, with estimated thermal terms, judges which minima off the path are so reached. But where such a minimum seemed deep enough to raise the barrier, and its way in lay within about 30 kJ/mol of that top, ωB97M-V at 25 °C settles it for all methods. Every method's barrier is along the path that is lowest by ωB97M-V, which needn't be its own lowest. Rates are Eyring's, with no tunnelling or recrossing. The continuum is that of pure water at 25 °C at every temperature, which is a rough stand-in for a hot or concentrated bath, and its own entropy is counted in the energy. Bringing molecules together costs a gas's entropy here, so a barrier from the separate reactants probably grows too fast with temperature, by roughly 15 kJ/mol in 100 K, and these rates give no reliable activation energy."}, "known_errors": "These calculations missed their check against measurements, in every method. On 31 measured rates of molecules in water, ωB97M-V's barriers are 13 kJ/mol (17%) off on average, which is over a hundredfold in rate. It orders 49 of 53 clearly different pairs of molecules' rates rightly, but its differences are about as far off as the measured ones are large. Against 19 etch rates of Si, Ge and their compounds, each taken as one site's barrier, it's 27 kJ/mol (30%) off, and orders only 16 of 21 clear pairs rightly, so it doesn't predict selectivities. Its 22 activation energies are 30 kJ/mol (51%) too low on average. No molecule tested an oxidation, fluoride's attack on Si, or any bond of Si or Ge but Si–O, and nothing tested HfO₂, ZrO₂, a low-k film or any III–V compound but AlN. For bonds of Ge, ωB97M-V rightly makes SiGe slower than Si in TMAH, but with a barrier 40 kJ/mol (46%) too high. That of Ge in H₂O₂ is 57 (83%) too high, which wrongly makes it slower than Si there, though it really etches far faster. In our own tests, three new searches in place of the one, with an earlier and less thorough way of following them up, moved 102 barriers by 4 kJ/mol (6%) on average, 13 of them by over 10, and by at most 26. Converging and vibrating the structures again in a triple-zeta basis on every atom moved 21 smaller cases' barriers by 1.2 kJ/mol (1.4%) on average, and by at most 4. The forces leave out the grid's response. Adding it, on a finer grid, moved 34 structures' free energies by 0.3 kJ/mol on average (0.4% of a typical barrier), and by at most 3.", "separate_reactants": {"about": "The zero of every level is the cluster alone at 1 mol/L, and the etchant together with its waters at 1 mol/L, each in the continuum. The etchant's waters are arranged as in a further search, for forms with fewer hydrogen bonds, whose softer vibrations lower the free energy. ", "cluster": {"centre": "Ge2", "centre's_charge": -0.13, "centre's_neighbours": [{"atoms": "Ge2–H8", "group": "H, which leaves", "length_ang": 1.547, "bond_order": 0.97, "charge": -0.05}, {"atoms": "Ge2–Si1", "group": "SiH₃", "length_ang": 2.391, "bond_order": 0.99, "charge": 0.45, "angle_from_the_leaving_atom": 108}, {"atoms": "Ge2–Si3", "group": "SiH₃", "length_ang": 2.391, "bond_order": 0.99, "charge": 0.45, "angle_from_the_leaving_atom": 109}, {"atoms": "Ge2–Si4", "group": "SiH₃", "length_ang": 2.391, "bond_order": 0.99, "charge": 0.45, "angle_from_the_leaving_atom": 108}], "highest_filled_eV": -9.609, "lowest_empty_eV": 1.008}, "etchant_with_its_waters": {"molecules": "H₂NO⁻ + 3 H₂O", "highest_filled_eV": -8.154, "imaginary_modes_counted_as_real_per_cm": ["20i"]}}, "mechanism": "associative: the centre takes a new group, and the bond breaks afterwards", "lowest_path_found": [{"point": "the reactants' complex", "molecules": "GeSi₃H₁₀ + H₂NO⁻ + 3 H₂O", "free_energy_at_25_C_kJ_per_mol": {"ωB97M-V": 34.5, "PBE0-D3(BJ)": 37.9, "r²SCAN-D4": 34.2, "LC-ωPBE-D3(BJ)": 38.5, "ωB97M-V in C-PCM": 40.5}, "energy_without_thermal_terms_by_ωB97M-V_kJ_per_mol": -37.1, "centre": "Ge2", "centre's_charge": -0.11, "centre's_neighbours": [{"atoms": "Ge2–H5", "group": "H, which leaves", "length_ang": 1.557, "bond_order": 0.94, "charge": -0.09}, {"atoms": "Ge2–Si1", "group": "SiH₃", "length_ang": 2.384, "bond_order": 0.99, "charge": 0.46, "angle_from_the_leaving_atom": 108}, {"atoms": "Ge2–Si3", "group": "SiH₃", "length_ang": 2.391, "bond_order": 0.99, "charge": 0.44, "angle_from_the_leaving_atom": 106}, {"atoms": "Ge2–Si4", "group": "SiH₃", "length_ang": 2.381, "bond_order": 0.99, "charge": 0.46, "angle_from_the_leaving_atom": 109}]}, {"point": "saddle 1", "what": "Between the two ends of its descents, Ge2–O6 forms.", "unstable_mode_per_cm": "52i", "that_mode_mostly_changes": ["Ge2–O6"], "free_energy_at_25_C_kJ_per_mol": {"ωB97M-V": 95.2, "PBE0-D3(BJ)": 97.1, "r²SCAN-D4": 96.7, "LC-ωPBE-D3(BJ)": 101.5, "ωB97M-V in C-PCM": 106.5}, "energy_without_thermal_terms_by_ωB97M-V_kJ_per_mol": 29.6, "centre": "Ge2", "centre's_charge": 0.01, "centre's_neighbours": [{"atoms": "Ge2–H5", "group": "H, which leaves", "length_ang": 1.545, "bond_order": 0.94, "charge": -0.07}, {"atoms": "Ge2–Si1", "group": "SiH₃", "length_ang": 2.456, "bond_order": 0.91, "charge": 0.31, "angle_from_the_leaving_atom": 100}, {"atoms": "Ge2–Si3", "group": "SiH₃", "length_ang": 2.383, "bond_order": 0.99, "charge": 0.43, "angle_from_the_leaving_atom": 115}, {"atoms": "Ge2–Si4", "group": "SiH₃", "length_ang": 2.383, "bond_order": 0.99, "charge": 0.43, "angle_from_the_leaving_atom": 115}, {"atoms": "Ge2–O6", "group": "O(N)", "length_ang": 2.586, "bond_order": 0.11, "charge": -0.86, "hydrogen_bonds_accepted": 0, "angle_from_the_leaving_atom": 74}]}, {"point": "intermediate 1", "what": "an adduct", "molecules": "GeSi₃H₁₂NO⁻ + 3 H₂O", "free_energy_at_25_C_kJ_per_mol": {"ωB97M-V": 85.9, "PBE0-D3(BJ)": 89.7, "r²SCAN-D4": 86.2, "LC-ωPBE-D3(BJ)": 97.0, "ωB97M-V in C-PCM": 90.7}, "energy_without_thermal_terms_by_ωB97M-V_kJ_per_mol": 19.2, "centre": "Ge2", "centre's_charge": 0.06, "centre's_neighbours": [{"atoms": "Ge2–H5", "group": "H, which leaves", "length_ang": 1.681, "bond_order": 0.71, "charge": -0.25}, {"atoms": "Ge2–Si1", "group": "SiH₃", "length_ang": 2.389, "bond_order": 0.97, "charge": 0.42, "angle_from_the_leaving_atom": 92}, {"atoms": "Ge2–Si3", "group": "SiH₃", "length_ang": 2.388, "bond_order": 0.97, "charge": 0.42, "angle_from_the_leaving_atom": 92}, {"atoms": "Ge2–Si4", "group": "SiH₃", "length_ang": 2.392, "bond_order": 0.97, "charge": 0.43, "angle_from_the_leaving_atom": 91}, {"atoms": "Ge2–O6", "group": "O(N)", "length_ang": 2.24, "bond_order": 0.24, "charge": -0.77, "hydrogen_bonds_accepted": 0, "angle_from_the_leaving_atom": 177}]}, {"point": "saddle 2", "what": "Between the two ends of its descents, Ge2–H5 breaks and H26 moves from O10 to H5.", "unstable_mode_per_cm": "707i", "that_mode_mostly_changes": ["O10–H26", "H5–H26"], "free_energy_at_25_C_kJ_per_mol": {"ωB97M-V": 134.0, "PBE0-D3(BJ)": 132.5, "r²SCAN-D4": 122.1, "LC-ωPBE-D3(BJ)": 139.8, "ωB97M-V in C-PCM": 135.7}, "energy_without_thermal_terms_by_ωB97M-V_kJ_per_mol": 70.7, "centre": "Ge2", "centre's_charge": 0.25, "centre's_neighbours": [{"atoms": "Ge2–H5", "group": "H₂, which leaves", "length_ang": 2.252, "bond_order": 0.14, "charge": -0.28}, {"atoms": "Ge2–Si1", "group": "SiH₃", "length_ang": 2.392, "bond_order": 0.96, "charge": 0.43, "angle_from_the_leaving_atom": 77}, {"atoms": "Ge2–Si3", "group": "SiH₃", "length_ang": 2.398, "bond_order": 0.96, "charge": 0.43, "angle_from_the_leaving_atom": 84}, {"atoms": "Ge2–Si4", "group": "SiH₃", "length_ang": 2.396, "bond_order": 0.97, "charge": 0.43, "angle_from_the_leaving_atom": 77}, {"atoms": "Ge2–O6", "group": "O(N)", "length_ang": 1.921, "bond_order": 0.57, "charge": -0.65, "hydrogen_bonds_accepted": 0, "angle_from_the_leaving_atom": 176}], "other_changing_bonds": [{"atoms": "H5–H26", "length_ang": 0.945, "bond_order": 0.57}, {"atoms": "O10–H26", "length_ang": 1.349, "bond_order": 0.32}]}, {"point": "the products' complex", "molecules": "GeSi₃H₁₂NO₂⁻ + H₂ + 2 H₂O", "free_energy_at_25_C_kJ_per_mol": {"ωB97M-V": 47.2, "PBE0-D3(BJ)": 60.8, "r²SCAN-D4": 47.3, "LC-ωPBE-D3(BJ)": 59.5, "ωB97M-V in C-PCM": 50.2}, "energy_without_thermal_terms_by_ωB97M-V_kJ_per_mol": -2.8, "centre": "Ge2", "centre's_charge": 0.35, "centre's_neighbours": [{"atoms": "Ge2–H5", "group": "H₂, which leaves", "length_ang": 3.679, "bond_order": 0, "charge": 0.0}, {"atoms": "Ge2–Si1", "group": "SiH₃", "length_ang": 2.395, "bond_order": 0.95, "charge": 0.41}, {"atoms": "Ge2–Si3", "group": "SiH₃", "length_ang": 2.395, "bond_order": 0.95, "charge": 0.4}, {"atoms": "Ge2–Si4", "group": "SiH₃", "length_ang": 2.394, "bond_order": 0.96, "charge": 0.41}, {"atoms": "Ge2–O6", "group": "O(N)", "length_ang": 2.139, "bond_order": 0.36, "charge": -0.65, "hydrogen_bonds_accepted": 1}, {"atoms": "Ge2–O8", "group": "OH", "length_ang": 2.029, "bond_order": 0.46, "charge": -0.99, "hydrogen_bonds_accepted": 0}]}], "barrier": {"at_25_C_kJ_per_mol": {"ωB97M-V": 134.0, "PBE0-D3(BJ)": 132.5, "r²SCAN-D4": 122.1, "LC-ωPBE-D3(BJ)": 139.8, "ωB97M-V in C-PCM": 135.7}, "range_over_the_methods_kJ_per_mol": 17.7, "that_range_as_percent_of_ωB97M-V's_barrier": 13, "by_ωB97M-V_it_runs": "from the separate reactants to saddle 2", "its_parts_by_ωB97M-V_kJ_per_mol": {"energy_in_a_vacuum": 23.3, "the_continuum": 47.3, "zero_point_energy": 1.8, "thermal_enthalpy": -3.4, "minus_T_times_entropy": 64.9}, "the_same_rise_by_the_structures'_B3LYP-D4_kJ_per_mol": 135.3}, "rates": [{"celsius": 25, "barrier_by_ωB97M-V_kJ_per_mol": 134.0, "log10_of_the_rate_per_second_with_1_mol_per_L_of_etchant": {"ωB97M-V": -10.7, "PBE0-D3(BJ)": -10.4, "r²SCAN-D4": -8.6, "LC-ωPBE-D3(BJ)": -11.7, "ωB97M-V in C-PCM": -11.0}, "log10_of_the_dilute_rate_constant_from_the_separate_reactants_by_ωB97M-V_L_per_mol_s": -10.7}, {"celsius": 80, "barrier_by_ωB97M-V_kJ_per_mol": 145.2, "log10_of_the_rate_per_second_with_1_mol_per_L_of_etchant": {"ωB97M-V": -8.6, "PBE0-D3(BJ)": -8.4, "r²SCAN-D4": -6.9, "LC-ωPBE-D3(BJ)": -9.5, "ωB97M-V in C-PCM": -8.8}}], "net_reaction": {"about": "That bond's reaction with the neutral reagent, between separate molecules in the continuum with no explicit water, each at 1 mol/L but for water, which is pure. Against eight measured equilibria, ωB97M-V's net reactions are 28 kJ/mol (109%) too favourable for the four in which HF replaces a borate's OH, and 6 (47%) off on average for the rest.", "smiles": "NO + [SiH3][GeH]([SiH3])[SiH3] >> N[O][Ge]([SiH3])([SiH3])[SiH3] + [H][H]", "free_energy_at_25_C_kJ_per_mol": {"ωB97M-V": 21.0, "PBE0-D3(BJ)": 27.9, "r²SCAN-D4": 15.1, "LC-ωPBE-D3(BJ)": 26.9, "CCSD(T)": 23.2, "ωB97M-V in C-PCM": 18.2}, "energy_without_thermal_terms_by_ωB97M-V_kJ_per_mol": 22.8}, "other_saddles_or_held_points": {"about": "These are the structures' own B3LYP-D4 energies, with no thermal terms, above the reactants' complex. None is on the paths above.", "list": [{"between": ["the reactants' complex", "a side reaction's product"], "is_a_saddle": true, "energy_kJ_per_mol": 33.3, "changing_bonds_ang": ["Si–O 3.19"]}, {"between": ["the products' complex", "a side reaction's product"], "is_a_saddle": true, "energy_kJ_per_mol": 107.2, "changing_bonds_ang": ["Ge–H 2.26", "Ge–O 1.92", "H–H 0.92", "O–H 1.39"]}, {"between": ["the products' complex", "an intermediate with the bond broken and a new group on the centre"], "is_a_saddle": true, "energy_kJ_per_mol": 115.1, "changing_bonds_ang": ["H–H 1.03", "O–H 1.24"]}, {"between": ["intermediate 1", "an intermediate with the bond broken and a new group on the centre"], "is_a_saddle": false, "energy_kJ_per_mol": 118.0, "changing_bonds_ang": ["Ge–H 3.50"]}, {"between": ["an intermediate with the bond broken and a new group on the centre", "a side reaction's product"], "is_a_saddle": false, "energy_kJ_per_mol": 119.0, "changing_bonds_ang": ["Ge–H 3.91"]}]}, "starts_in_the_search": 9023, "series": ["Ge–H, with H or SiH₃ on the centre, in which what changes is the number of SiH₃ groups on the centre", "Ge–H, with OH or SiH₃ on the centre, in which what changes is the number of SiH₃ groups on the centre", "Ge–H, with F or SiH₃ on the centre, in which what changes is the number of SiH₃ groups on the centre", "Ge–H, with SiH₃ or GeH₃ on the centre, in which what changes is the number of GeH₃ groups on the centre", "M–H with three M′H₃ groups, in which what changes is the elements M and M′", "Ge(SiH₃)₃–H with each etchant"], "structures_ang": {"the separate cluster": ["Si 1.517 1.681 0.146", "Ge -0.335 0.299 -0.470", "Si 0.434 -1.801 -1.315", "Si -1.781 -0.033 1.405", "H 1.044 3.000 0.644", "H 2.298 1.022 1.225", "H 2.415 1.908 -1.017", "H -1.134 1.016 -1.584", "H 1.203 -2.516 -0.263", "H -0.711 -2.656 -1.726", "H 1.320 -1.600 -2.492", "H -2.950 -0.870 1.029", "H -2.279 1.270 1.921", "H -1.041 -0.719 2.496"], "the reactants' complex": ["Si -0.262 0.808 2.389", "Ge -0.127 -1.458 1.661", "Si -1.995 -2.071 0.302", "Si 1.916 -1.854 0.504", "H -0.189 -2.374 2.919", "O 0.403 0.429 -0.730", "N 1.360 1.487 -0.779", "O -0.222 3.698 -0.944", "O -1.943 1.389 -1.139", "O 0.542 -0.715 -3.038", "H -1.381 1.535 1.739", "H 1.004 1.539 2.134", "H -0.506 0.861 3.859", "H -3.192 -1.250 0.625", "H -2.350 -3.498 0.537", "H -1.693 -1.909 -1.142", "H 2.688 -2.927 1.203", "H 2.797 -0.660 0.487", "H 1.695 -2.343 -0.880", "H 1.968 1.382 0.042", "H 1.978 1.307 -1.580", "H -1.037 3.169 -1.045", "H 0.468 2.964 -0.869", "H -2.421 1.341 -0.300", "H -1.006 1.003 -0.939", "H 0.489 -0.303 -2.104", "H 1.017 -1.548 -2.914"], "saddle 1": ["Si -0.272 -3.752 1.247", "Ge 0.642 -1.475 1.150", "Si -1.392 -0.248 0.978", "Si 2.095 -1.734 -0.721", "H 1.339 -1.405 2.528", "O 1.711 0.874 1.306", "N 1.550 1.677 0.142", "O -1.343 4.145 0.239", "O -2.124 2.505 -1.852", "O 0.150 1.086 -2.039", "H 0.778 -4.790 1.482", "H -1.279 -3.934 2.337", "H -0.964 -4.152 -0.016", "H -1.265 1.228 0.985", "H -2.256 -0.633 2.131", "H -2.123 -0.652 -0.255", "H 2.886 -2.985 -0.549", "H 1.276 -1.910 -1.955", "H 3.047 -0.622 -0.961", "H 2.484 1.924 -0.209", "H -1.640 3.557 -0.498", "H 1.140 2.576 0.424", "H -1.013 3.531 0.912", "H -2.829 1.915 -1.545", "H -1.319 1.924 -1.934", "H 0.037 0.133 -2.167", "H 0.684 1.216 -1.157"], "intermediate 1": ["Si -0.194 2.023 0.681", "Ge 0.746 0.349 -0.742", "Si 0.309 -1.999 -0.705", "Si 2.104 1.143 -2.544", "H 2.105 0.181 0.233", "O -0.995 0.616 -2.125", "N -2.223 0.264 -1.495", "O -2.499 -0.741 1.019", "O -0.794 -1.171 3.190", "O 1.964 -0.694 2.700", "H -0.203 1.623 2.113", "H -1.569 2.458 0.322", "H 0.683 3.226 0.584", "H 0.343 -2.566 0.670", "H -0.966 -2.417 -1.344", "H 1.412 -2.662 -1.461", "H 1.382 1.465 -3.805", "H 2.830 2.376 -2.125", "H 3.143 0.127 -2.879", "H -2.833 1.089 -1.521", "H -2.690 -0.427 -2.093", "H -2.885 -1.616 0.864", "H -2.327 -0.367 0.088", "H 0.144 -0.986 2.972", "H -1.302 -0.980 2.370", "H 2.056 -0.359 1.780", "H 2.259 0.044 3.255"], "saddle 2": ["Si -0.100 2.090 0.620", "Ge 0.288 0.396 -1.024", "Si 0.217 -1.971 -0.652", "Si 1.997 1.009 -2.588", "H 2.160 0.305 0.225", "O -1.254 0.587 -2.153", "N -2.433 0.175 -1.446", "O -2.786 -0.270 1.374", "O -0.637 -1.096 2.989", "O 1.850 -0.822 2.198", "H -0.038 1.598 2.016", "H -1.423 2.735 0.400", "H 0.948 3.131 0.445", "H -0.525 -2.393 0.558", "H -0.468 -2.565 -1.835", "H 1.592 -2.529 -0.597", "H 1.425 1.324 -3.926", "H 2.733 2.207 -2.107", "H 2.967 -0.105 -2.754", "H -3.112 0.933 -1.575", "H -2.812 -0.621 -1.969", "H -2.545 -0.156 0.422", "H -1.972 -0.557 1.845", "H 0.322 -0.998 2.672", "H -0.688 -0.560 3.794", "H 2.037 -0.163 1.037", "H 2.259 -1.684 2.031"], "the products' complex": ["Si -0.634 -2.053 -1.370", "Ge -1.022 -0.400 0.319", "Si -0.494 -0.832 2.615", "Si -1.977 1.694 -0.342", "H 1.663 -2.830 0.966", "O 0.940 0.331 -0.116", "N 1.467 1.380 0.685", "O -2.915 -1.072 0.602", "O 1.265 0.987 -2.643", "O 3.331 2.360 -1.096", "H 0.780 -2.190 -1.808", "H -1.453 -1.734 -2.573", "H -1.089 -3.382 -0.873", "H 0.944 -0.670 2.966", "H -1.278 0.067 3.507", "H -0.886 -2.230 2.944", "H -2.554 1.560 -1.708", "H -0.980 2.798 -0.391", "H -3.075 2.119 0.567", "H 0.724 2.071 0.852", "H 1.696 0.988 1.605", "H 1.221 -3.406 1.194", "H -2.912 -2.008 0.853", "H 0.561 1.613 -2.865", "H 1.103 0.742 -1.677", "H 2.833 2.031 -1.869", "H 2.740 2.064 -0.343"]}, "run_times": ["search by a learned potential (OrbMol-v2) plus a model of solvation (27 atoms): 1,031 s on 32 vCPUs (AMD EPYC).", "convergence of saddles, with the descents to their ends, by B3LYP-D4 in C-PCM water, in PySCF, 5 runs (27 atoms): 437 to 3,098 s each on 8 vCPUs (AMD EPYC, Intel Xeon).", "relaxation of the lowest candidates by B3LYP-D4 in C-PCM water, in PySCF, 4 runs (17 to 27 atoms): 260 to 658 s each on 8 vCPUs (AMD EPYC, Intel Xeon).", "vibrations by B3LYP-D4 in C-PCM water, in PySCF, 7 runs (14 to 27 atoms): 105 to 1,382 s each on 16 vCPUs (AMD EPYC, Intel Xeon).", "def2-TZVPD single points in PySCF, in four functionals in SMD water, and in ωB97M-V also in C-PCM and a vacuum, 12 runs (2 to 27 atoms): 5 to 1,609 s each on 4 vCPUs (AMD EPYC, Intel Xeon).", "search by a learned potential (OrbMol-v2) plus a model of solvation, 3 runs (13 to 17 atoms): 23 to 217 s each on 16 vCPUs (AMD EPYC, Intel Xeon).", "relaxation of the lowest candidates by B3LYP-D4 in C-PCM water, in PySCF, 4 runs (2 to 14 atoms): 12 to 147 s each on 4 vCPUs (AMD EPYC).", "vibrations by B3LYP-D4 in C-PCM water, in PySCF, 3 runs (2 to 13 atoms): 4 to 181 s each on 4 vCPUs (AMD EPYC).", "search by a learned potential (OrbMol-v2) plus a model of solvation, 2 runs (2 to 5 atoms): 13 to 72 s each on 4 vCPUs (AMD EPYC)."]}